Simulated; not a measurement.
{"formula": "Sc3Zr5", "space_group": "Cmmm", "property": "optical response and colour of a metal", "method": {"name": "r²SCAN", "program": "dft", "known_error": "In our tests on 21 metals, its reflectance near 633 nm missed the measured one by 4 percentage points in the median, but by 19 to 28 in copper, TiN and AuAl₂, and in an earlier test by 38 in VN."}, "notes": ["The spectrum is that of independent particles, without local fields or spin–orbit coupling. The free electrons' damping isn't calculated, but taken as 0.1 eV. The transitions between bands are smeared by 0.1 eV, and their lifetimes, which would smooth peaks and dips, are left out.", "A reflectance is a flat surface's at normal incidence, and the colour is that of its mirror reflection in daylight. They and ε are means over polarisations. The film is free-standing and has that mean ε, and the sunlight is AM1.5G. The sphere is far smaller than the wavelength, and a value for a range is a mean over photon energy.", "The lowest plasmon is taken as the first energy at which ε₁ rises through zero with an ε₂ under 2, or under 5 if that zero is sharp. The strongest peak of energy loss can lie far higher."], "values": {"unscreened_plasma_energy_of_free_electrons_eV": 3.37, "least_unscreened_plasma_energy_over_polarisations_eV": 3.21, "polarisation_of_plasmon_and_onset": "along a", "lowest_plasmon_eV": 7.3, "interband_onset_eV": null, "reflectance_percent": {"450 nm": 50, "550 nm": 52, "633 nm": 58, "650 nm": 59}, "permittivity_at_633_nm": {"ε1": -5.5, "ε2": 16}, "interband_ε2": {"0.5 eV": 84, "0.75 eV": 60, "1 eV": 43, "1.25 eV": 31, "1.5 eV": 24, "2 eV": 15, "3 eV": 14, "5 eV": 5.9}, "plasmonic_quality_−ε1/ε2_at_633_nm": 0.35, "colour_CIELAB": {"L*": 78, "a*": 3, "b*": 3, "C*": 4}, "sunlight_absorbed_by_an_opaque_piece_percent": 38, "daylight_through_a_10_nm_film_percent": 29, "width_of_hyperbolic_range_eV": 0.0, "absorption_of_a_small_sphere_in_water_um2_per_um3": {"400 to 700 nm": 18, "700 to 1350 nm": 4.9}, "mean_interband_ε2_from_800_to_2500_nm": 45}, "structure": {"cell": {"a": 9.043, "b": 9.225, "c": 4.53}, "sites": [["Sc", "2a", 0, 0, 0], ["Sc", "4h", 0.2507, 0, 0.5], ["Zr", "2b", 0.5, 0, 0], ["Zr", "4e", 0.25, 0.25, 0], ["Zr", "4j", 0, 0.2584, 0.5]], "relaxed_in": "r²SCAN", "starting_structure": "a calculated one from the Alexandria database"}, "ground_state": {"method": "r²SCAN", "program": "dft", "energy_above_hull_meV_per_atom": 75, "magnetic_order": "none"}, "notes_on_the_results": {"notes": ["The free electrons' plasma energy is 3.37 eV (3.6 along a, 3.3 along b and 3.2 along c). The plasmon is given for light polarised along a, where the crystal conducts best. With the transitions between bands, the lowest plasmon lies at 7.30 eV, where that polarisation's ε₁ rises through zero and ε₂, with the free electrons' part, is 1.9. By axis, the lowest plasmons are: 7.30 eV along a, 7.24 eV along b and 7.27 eV along c.", "For light polarised along a, the ε₂ of the transitions between bands is already over 1 at 0.3 eV, the lowest energy that is looked at, so no onset is given. A clear window, in which it stays under 1 just above the plasmon, is looked for only where the plasmon lies under 5 eV.", "At 633 nm, depending on the polarisation, it reflects 57% along a, 61% along b and 56% along c, a contrast of 5 points.", "The absorption of a small sphere of it in water has no strong, clear peak between 0.5 and 5 eV, but rises to 86 μm² per μm³ by 5 eV. The sphere's plasmon needs ε₁ near −3.5 and a small ε₂.", "From 7.81 eV to 7.90 eV, ε₁ is negative for one polarisation and positive for another. But to count as hyperbolic it has to be larger in size than ε₂ in both, and no such range is 0.05 eV wide. Within that stretch it comes nearest at 7.84 eV, where ε is 0.28 + 4.1i along a, −0.57 + 5.9i along b and 0.22 + 4.4i along c.", "The remaining notes are on the crystal's structure and ground state.", "Another structure of this formula, one from Alexandria in space group Pmm2, lies 54 meV per atom below the crystal."]}, "run_times": {"this_property": ["r²SCAN single point with independent-particle optics (8 atoms, 300 k-points, 150-point k-mesh for the optics, 143 bands, k·p interpolation between the k-points): 2.0 min on 4 vCPUs (Intel Xeon)."]}}